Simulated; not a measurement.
{"formula": "La2GeSb", "space_group": "Cmcm", "property": "relaxed structure and formation energy", "method": {"name": "r²SCAN+rVV10", "program": "dft"}, "notes": ["A learned potential took the relaxation's first steps, and DFT finished it. No distortion of lower symmetry was looked for, except any that an order of spins or orbitals brings, so the crystal may be unstable against one.", "The values with spin–orbit coupling rest on a further run, with no atom moved. All the others leave it out.", "The hull is built from a list of measured and predicted phases of these elements, in the same method. Most of those were relaxed by a learned potential and then loosely by DFT, which in a few left the potential's cell as it was.", "The states at the Fermi level are averaged over about 0.1 eV.", "A label such as La1 counts that element's sites, in the structure's order.", "The formation energy is relative to double hcp La, diamond Ge and rhombohedral Sb.", "Our list of phases has no other structure of this formula, so none was compared."], "structure": {"cell": {"a": 4.654, "b": 24.632, "c": 4.347}, "sites": [["La", "4c", 0, 0.0608, 0.25], ["La", "4c", 0, 0.3183, 0.25], ["Ge", "4c", 0, 0.4623, 0.25], ["Sb", "4c", 0, 0.1876, 0.25]], "relaxed_in": "r²SCAN+rVV10", "before_relaxation": {"source": "a calculated one from the Alexandria database", "space_group": "Cmcm", "cell": {"a": 4.668, "b": 24.727, "c": 4.368}, "sites": [["La", "4c", 0, 0.0608, 0.25], ["La", "4c", 0, 0.3182, 0.25], ["Ge", "4c", 0, 0.4628, 0.25], ["Sb", "4c", 0, 0.1877, 0.25]]}}, "values": {"formation_energy_eV_per_atom": -1.168, "energy_above_hull_meV_per_atom": 73, "cohesive_energy_eV_per_atom": 5.0, "band_gap_eV": 0.0, "states_at_fermi_level_per_eV_per_atom": 0.5, "unenhanced_sommerfeld_coefficient_mJ_per_K2_per_mol_of_atoms": 1.17, "density_g_per_cm3": 6.29, "volume_Å3_per_atom": 31.14, "magnetic_order": "none", "formation_energy_with_spin_orbit_eV_per_atom": -1.171, "band_gap_with_spin_orbit_eV": 0.0, "states_at_fermi_level_with_spin_orbit_per_eV_per_atom": 0.5, "dimensions_of_bonding": 3, "is_polar": false, "nearest_neighbours_Å": {"Ge–Ge": 2.86, "La–Sb": 3.12}, "neighbours": {"La1": "1 Sb at 3.12 Å, 6 Ge (4 at 3.23 and 2 at 3.36 Å) and 2 La at 3.70 Å", "La2": "5 Sb (4 at 3.19 and 1 at 3.22 Å) and 1 Ge at 3.55 Å", "Ge": "2 Ge at 2.86 Å (99° apart) and 7 La (4 at 3.23, 2 at 3.36 and 1 at 3.55 Å)", "Sb": "6 La (1 at 3.12, 4 at 3.19 and 1 at 3.22 Å) [octahedron, angles 86 to 94°]"}, "lowest_mixture_of_other_formulas": [{"formula": "LaGe", "space_group": "Cmcm", "share_of_atoms": 0.5, "formation_energy_eV_per_atom": -0.961, "structure_is_from": "the Materials Project"}, {"formula": "LaSb", "space_group": "Fm-3m", "share_of_atoms": 0.5, "formation_energy_eV_per_atom": -1.52, "structure_is_from": "the Materials Project"}], "energy_above_that_mixture_meV_per_atom": 73}, "notes_on_the_results": {"notes": ["No lower state came from starting with parallel or opposed spins. The first, coarse run had moments, which died in the relaxation."], "on_the_method": {"known_error": "On compounds with a large volume per atom in our tests, it missed measured formation enthalpies by 0.06 eV per atom and volumes by 1.7% on average. Its competing phases and elements may have used any of our builds. Put on one zero, their energies agreed within 0.13 meV per atom in nine of ten, but about one magnetic run in fifty ended in another state."}}, "run_times": {"relaxation_and_ground_state": ["The learned potential PET-MAD, first guess at the structure, which DFT may not use (8 atoms): 14 s on 4 vCPUs (Intel Xeon).", "r²SCAN+rVV10 single point, 8 runs (8 atoms): from 6 s (128 k-points, light settings) to 22 s (128 k-points, spin-polarised, light settings) on 4 vCPUs, summing to 1.9 min.", "r²SCAN+rVV10 single point, 4 runs (16 atoms, spin-polarised, light settings): from 11 s (64 k-points) to 15 s (80 k-points) on 16 vCPUs (AMD EPYC), summing to 51 s.", "r²SCAN+rVV10 relaxation, 2 runs (8 atoms, 144 k-points, spin-polarised, 5 steps): 17 to 19 s each on 16 vCPUs (AMD EPYC).", "r²SCAN+rVV10 single point with band energies (8 atoms, 243 k-points, bands at 182 k-points): 12 s on 16 vCPUs (AMD EPYC).", "r²SCAN+rVV10 single point with density of states (8 atoms, 100 k-points, 800-point k-mesh for the density of states): 14 s on 16 vCPUs (AMD EPYC).", "r²SCAN+rVV10+SOC single point with density of states (8 atoms, 100 k-points, 800-point k-mesh for the density of states): 27 s on 16 vCPUs (AMD EPYC).", "Together these used 46 vCPU-minutes."]}}